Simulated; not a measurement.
{"material": "amorphous Si₅₉Sr₂₄La₁₇ oxynitride with 34% N", "nominal_atomic_percent": {"La": 6.99, "N": 20.02, "O": 38.86, "Si": 24.26, "Sr": 9.87}, "how_its_cells_were_made": "The learned potential PET-MAD-S 1.6 cooled 6 melts of about 100 atoms (starting temperature 4000 to 4300 K) at 88 to 94 K/ps, with its pressure corrected to DFT's, to 45% of their starting temperature, and then to 300 K in a few ps. VASP, in r²SCAN+rVV10 without spin, then relaxed each glass's atoms and volume at 0 K. Springs kept the hot anions from pairing. So fast a quench leaves more disorder than a real glass has, and the composition may really crystallise or unmix.", "cell": "Number 5 of 6. One cell's values scatter about the glass's.", "atoms_in_the_cell": {"La": 7, "N": 21, "O": 39, "Si": 25, "Sr": 10}, "structure": {"method": "A learned potential's quench, last relaxed in r²SCAN+rVV10 by our DFT code.", "cubic_cell_side_angstrom": 11.461, "positions_angstrom": {"La": [[9.87, 5.43, 9.25], [8.67, 8.67, 7.59], [11.03, 6.02, 2.91], [8.17, 9.59, 4.18], [11.08, 2.8, 0.05], [0.24, 9.46, 4.75], [4.9, 8.63, 7.94]], "N": [[9.65, 10.51, 6.1], [0.48, 3.92, 1.86], [2.38, 10.06, 6.0], [5.31, 10.33, 1.51], [4.94, 3.09, 4.21], [5.59, 5.86, 4.57], [9.2, 2.23, 1.87], [4.57, 1.23, 8.12], [1.16, 9.67, 2.1], [8.46, 0.57, 11.04], [9.64, 0.97, 8.38], [7.26, 4.32, 1.43], [3.22, 1.33, 5.73], [6.07, 8.35, 3.38], [2.18, 2.74, 3.58], [10.78, 0.2, 1.22], [0.71, 0.3, 7.16], [3.14, 7.27, 8.18], [1.11, 6.96, 1.36], [6.72, 2.89, 10.44], [4.33, 8.13, 5.59]], "O": [[4.96, 5.8, 9.75], [1.51, 7.59, 3.81], [9.27, 4.49, 3.36], [3.41, 4.19, 5.7], [6.28, 1.39, 1.1], [7.49, 5.44, 10.28], [7.04, 7.98, 5.86], [10.21, 9.0, 0.61], [3.36, 4.28, 1.53], [3.56, 8.17, 2.11], [8.92, 3.7, 7.7], [10.09, 9.69, 3.01], [7.55, 2.8, 3.95], [9.24, 3.85, 10.93], [2.68, 6.45, 10.73], [9.51, 7.82, 9.76], [6.09, 0.57, 3.56], [10.49, 10.27, 9.78], [11.25, 3.19, 8.75], [9.52, 6.4, 7.08], [1.01, 0.32, 4.42], [6.75, 7.7, 9.1], [7.96, 11.11, 2.02], [6.1, 1.42, 5.89], [3.81, 10.31, 9.28], [0.16, 5.49, 10.71], [0.6, 8.12, 10.35], [3.26, 1.32, 10.43], [2.93, 4.49, 8.99], [10.34, 1.98, 6.28], [3.91, 10.13, 3.73], [7.99, 10.35, 9.03], [11.44, 5.53, 5.32], [4.95, 10.64, 6.17], [9.87, 7.56, 4.76], [0.2, 7.87, 6.7], [5.83, 0.27, 10.27], [6.06, 4.18, 6.57], [6.14, 7.28, 0.17]], "Si": [[5.74, 7.53, 4.86], [9.15, 0.67, 1.25], [6.32, 0.07, 2.03], [10.06, 2.57, 7.84], [7.64, 4.06, 11.27], [4.68, 0.76, 6.54], [6.84, 1.34, 11.01], [8.26, 3.49, 2.52], [1.15, 6.69, 11.19], [2.06, 3.77, 2.28], [6.2, 1.99, 4.35], [5.08, 4.47, 5.33], [1.8, 0.2, 5.85], [9.15, 11.33, 9.58], [10.68, 6.79, 5.99], [3.34, 2.77, 4.75], [6.32, 6.58, 10.21], [3.34, 6.04, 9.27], [4.79, 9.19, 2.62], [10.47, 0.33, 6.88], [1.88, 8.13, 2.28], [3.84, 9.69, 5.31], [10.56, 8.77, 10.51], [11.02, 10.04, 1.69], [4.29, 0.38, 9.55]], "Sr": [[8.11, 5.05, 5.54], [6.98, 9.45, 11.17], [6.83, 2.5, 7.99], [11.0, 2.28, 3.82], [1.55, 9.46, 8.4], [5.29, 5.95, 2.04], [2.53, 0.21, 2.33], [4.24, 3.51, 10.87], [2.17, 2.46, 8.13], [2.38, 6.52, 5.93]]}}, "density": {"method": "The volume that VASP's r²SCAN+rVV10 gave after the learned potential's quench.", "known_error": "It was 4% from the measured density (root mean square) in 45 oxide glasses and dense films.", "g_per_cm3": 3.83}, "thermal_conductivity": {"method": "Calculated by the harmonic theory of Allen and Feldman, in r²SCAN+rVV10 without spin, by our plane-wave PAW DFT code. That relaxed the cell's atoms again at its volume, to 0.003 eV/Å, and found its force constants by perturbation theory, at 500 eV and Γ. They were interpolated to 4×4×4 wavevectors, with the long-ranged forces of the Born charges. A mode's diffusivity sums its couplings to the others by the heat flux, and we gave that sum's delta function a Gaussian's standard deviation of 1.3 meV, which is four spacings of the lower half of the modes. The modes have Bose–Einstein statistics, and the structure is frozen at every temperature. Anharmonicity, the long free paths of sound waves, any electrons' heat and a film's interfaces are left out.", "known_error": "It usually reads low, and it failed its check on films. For about 55 bulk oxide glasses at room temperature, it gave a median 0.8 of the measured value, and 0.65 to 1.1 for eight in ten. About a quarter of those were measured as diffusivities, which we multiplied by our own heat capacities. For 19 oxide and nitride films the median was 0.8 too, but that range was 0.5 to 1.6, and it predicted the changes between one laboratory's films no better than assuming none. In–Zn and In–Ga–Zn oxides read 0.45 to 0.75, and no oxide of Hf or Zr could be checked. Other temperatures are nearly unchecked, and the cold values can be much lower still, as Si₃N₄'s was at 100 K.", "at_300_k_w_per_m_k": 0.599, "along_x_y_and_z_at_300_k_w_per_m_k": [0.583, 0.627, 0.586], "by_temperature_w_per_m_k": {"100 K": 0.315, "150 K": 0.423, "200 K": 0.5, "250 K": 0.557, "300 K": 0.599, "400 K": 0.655, "500 K": 0.69, "600 K": 0.712}}, "dielectric_response": {"method": "Perturbation theory in r²SCAN+rVV10 by our DFT code, on a shifted 2×2×2 mesh, with the ions' part from the harmonic modes at Γ. One soft mode can dominate that part in a cell.", "known_error": "These weren't themselves checked against measurements. In 356 oxide cells both constants were a median 2% above those of a method in VASP, whose static constant erred by about 25% against measured oxides. That one was 1.6 to 1.8 times too high for five of nine films with much La or Zr, and only 0.4 to 0.6 of the four highest measured constants, those of Nb₂O₅, SrTa₂O₆, LaLuO₃ and a bismuth borate.", "electronic_dielectric_constant": 3.3, "static_dielectric_constant": 10.5, "mean_born_charges_e": {"La": 3.79, "N": -2.34, "O": -2.01, "Si": 3.06, "Sr": 2.46}}, "run_times": ["r²SCAN+rVV10 relaxation, perturbation theory with a field and Allen–Feldman sums in our DFT code (102 atoms): 559 s on 16 vCPUs (AMD EPYC)."]}